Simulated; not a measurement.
{"formula": "LiIrCdH6", "space_group": "F-43m", "property": "effective masses", "method": {"name": "r²SCAN without spin–orbit coupling or phonons, as the bare bands' conductivity masses, averaged over each edge's carriers at 300 K", "program": "The DFT code and BoltzTraP2 26.3.1", "known_error": "We have no test on the edges of a gap that may lie between d levels, whose masses depend strongly on the functional."}, "notes": ["The distance to the next band is the least at one k-point, among the states within 0.1 eV of the edge.", "Coordinates of k are in the reciprocal axes of the conventional cell.", "The remaining notes are on the crystal's structure and ground state.", "The gap in r²SCAN is typically 20 to 30% too narrow, by our tests."], "values": {"electron_mass_mₑ": 0.56, "electron_density_of_states_mass_mₑ": 2.1, "effective_density_of_conduction_states_at_300_K_per_cm3": 7.4e+19, "conduction_bottom_at": "X", "distance_to_the_next_conduction_band_eV": 1.52, "hole_mass_mₑ": 0.97, "hole_density_of_states_mass_mₑ": 5.4, "effective_density_of_valence_states_at_300_K_per_cm3": 3.1e+20, "valence_top_at": "near k = (0.33, 0.33, 0.01)", "distance_to_the_next_valence_band_eV": 0.02}, "structure": {"cell": {"a": 6.787}, "sites": [["Li", "4a", 0, 0, 0], ["Ir", "4c", 0.25, 0.25, 0.25], ["Cd", "4b", 0.5, 0.5, 0.5], ["H", "24g", 0.0061, 0.25, 0.25]], "relaxed_in": "r²SCAN", "starting_structure": "a calculated one, made by putting other elements into a structure from the Materials Project or the Crystallography Open Database and relaxing it with the learned potential PET-OMat"}, "ground_state": {"method": "r²SCAN", "program": "dft", "energy_above_hull_meV_per_atom": 0, "magnetic_order": "none"}, "run_times": {"this_property": ["r²SCAN single point with band energies, 7 runs (9 atoms, 5×5×5 k-mesh): from 3 s (bands at 2 k-points) to 10 s (bands at 320 k-points) on 4 vCPUs (AMD EPYC), summing to 48 s.", "BoltzTraP2, band interpolation and Boltzmann transport (9 atoms, 4 bands, 488 irreducible k-points): 34 s on 4 vCPUs (AMD EPYC).", "Together these used 5.5 vCPU-minutes."]}}